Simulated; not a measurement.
{"formula": "Sr2Pd2Al", "space_group": "Fdd2", "property": "Bader charges", "method": {"name": "r²SCAN, with Bader's analysis of the density", "program": "our DFT code", "known_error": "In our tests on over 100 crystals, our DFT code's and VASP's mean charges of an element differed by 0.01 e in the median, and by about 0.3 e at most, in perchlorates, where our DFT code's match a calculation with all the electrons."}, "notes": ["A Bader charge is not an oxidation state: in a salt it's usually smaller, and in an alloy it also counts how the atoms share the space.", "Our own script averages the atoms' charges, and gives any maximum of the density on a bond between two like atoms of a non-metal or metalloid to those atoms.", "Electrons between the atoms, as in an electride, count as an atom's unless the density has a maximum there."], "structure": {"cell": {"a": 10.397, "b": 15.705, "c": 6.043}, "sites": [["Sr", "16b", 0.0819, 0.2008, 0], ["Pd", "16b", 0.0898, 0.1283, 0.4913], ["Al", "8a", 0, 0, 0.2783]], "relaxed_in": "r²SCAN", "starting_structure": "a measured one from the Crystallography Open Database"}, "values": {"mean_charges_e": {"Sr": 1.3, "Pd": -1.69, "Al": 0.78}, "mean_basin_volumes_Å3": {"Sr": 20.6, "Pd": 31.6, "Al": 18.8}}, "ground_state": {"method": "r²SCAN", "program": "our DFT code", "energy_above_hull_meV_per_atom": 0, "magnetic_order": "none"}, "run_times": {"this_property": ["Our DFT code, r²SCAN single point with Bader charges (10 atoms, 384 k-points): 23 s on 4 vCPUs (AMD EPYC)."]}}